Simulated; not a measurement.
{"formula": "MnV2Se4", "space_group": "C2/m", "property": "magnetocrystalline anisotropy and orbital moments", "method": {"name": "r²SCAN with spin–orbit coupling, in the projected form, by second variation, without the spins' canting", "program": "dft", "known_error": "Our tests hardly cover such a crystal, and so don't give its error. r²SCAN has no unique form for spins that can tilt. On 60 random magnets with small cells, in the DFT code but with older PAW data and coarser k-meshes, the spin–orbit part in its multicollinear form, which we trust less, differed from the projected form's by a median of 21%, and had the other sign for 6."}, "notes": ["These values belong to the calculated collinear order, which may well not be the real one, and another order would have others.", "The anisotropy is for 0 K, and includes the dipolar energy. We haven't tested the orbital moments against measurements.", "An element's sites are numbered as they come in the structure.", "The remaining notes are on the crystal's structure and ground state.", "r²SCAN can choose the wrong magnetic order, or give one to a crystal that really has none."], "caution": "Some of these results are doubtful; see the notes after them.", "structure": {"cell": {"a": 13.545, "b": 3.687, "c": 6.245, "beta": 115.35}, "sites": [["Mn", "2a", 0, 0, 0], ["V", "4i", 0.2548, 0, 0.2949], ["Se", "4i", 0.1199, 0, 0.4633], ["Se", "4i", 0.3588, 0, 0.0167]], "relaxed_in": "r²SCAN", "starting_structure": "a calculated one from the Open Quantum Materials Database"}, "values": {"anisotropy_constant_MJ_per_m3": 0.096, "anisotropy_energy_meV_per_magnetic_atom": 0.028, "easy_axis": "c", "hard_axis": "[1 0 0.94]", "direction_is_clear_of_the_known_error": false, "orbital_moments_μB": {"spins along c": {"Mn": 0.018, "V": -0.016, "Se1": 0.004, "Se2": 0.002}, "spins along b": {"Mn": 0.015, "V": -0.017, "Se1": 0.008, "Se2": 0.003}}}, "ground_state": {"method": "r²SCAN", "program": "dft", "energy_above_hull_meV_per_atom": 1, "magnetic_order": "antiferromagnetic"}, "notes_on_the_results": {"notes": ["In the calculated order, spins are opposed in half of the Mn–V pairs at 3.14 Å and in none of the V–V pairs at 3.20 Å. The real crystal's pattern can be another.", "These values may be far off, even in sign, since it is an insulator whose V has 1 of one spin's d orbitals, and none of the other's, over 80% full.", "Spin–orbit coupling is added to the collinear state by second variation. In r²SCAN the spin moments within atomic spheres are Mn ±4.28; V ±1.85; Se1 ±0.10; Se2 ±0.07 and ±0.03 μB. The magnetic atoms are taken to be those of Mn and V. Without spin–orbit coupling, and on a rough k-mesh, the gap is about 0.5 eV.", "The easiest direction comes out as c. Spins along b cost 0.0281 meV per magnetic atom more, and along [1 0 0.94], the hardest, 0.2948. The barrier between the first two is K = 0.096 MJ/m³, to within about 0.001 from the k-points and their smearing. K is less than semilocal functionals usually miss by in an insulator, so which direction is easier isn't settled.", "In meV per magnetic atom, the energy along b less that along c is made of +0.046 from spin–orbit coupling in second variation and −0.018 from the dipolar fields between the atoms (without a sample's shape). Half the change in each element's spin–orbit energy is Mn +0.023, V +0.013, Se +0.008. That splits what two elements cause together equally between them, and would add up to the first part if second order were exact.", "Orbital moments are means over a site's atoms, projected on orthogonalised (Löwdin) atomic orbitals, in second variation, and positive where parallel to the atom's spin.", "The dipolar part is summed over the spin density of the run without spin–orbit coupling. It leaves out each atom's field on itself, taking an atom to be all the points that lie nearest to it.", "In its projected form, r²SCAN sees the spin density only along the direction that is being tested, so a tilt of the spins away from that direction has no exchange field. Symmetry lets the spins cant when they lie along some of these directions. The projected form leaves out the energy of that canting, which can exceed the whole anisotropy, and reverse its sign. Second variation in the multicollinear form, which includes canting but can also give an ion a false anisotropy, above all one of spin ½, would make the whole energy along b less that along c +0.054 meV per magnetic atom, in place of +0.028.", "The finest k-mesh has 560 points, with a smearing of 0.05 eV. The directions are compared by their free energies at that smearing. The PAW data and the cutoff, of 528 eV, are the defaults of the DFT code.", "The remaining notes are on the crystal's structure and ground state.", "In its magnetic order, a distortion shifts atoms by up to 0.02 Å, which is averaged out in the structure that is given.", "Without a U, the gap in r²SCAN of a compound with moments on an open d shell can be several times too narrow."]}, "run_times": {"this_property": ["r²SCAN single point (14 atoms, 70 k-points, spin-polarised): 69 s on 4 vCPUs (Intel Xeon).", "NumPy and SciPy, dipolar sum over the spin density: 14 s on 4 vCPUs (Intel Xeon).", "r²SCAN single point with force-theorem magnetic anisotropy, continued from the converged state, 3 runs (14 atoms, 70 k-points, spin-polarised): from 2.6 min to 12 min (560-point k-mesh for the non-self-consistent bands) on 4 vCPUs (Intel Xeon), summing to 24 min.", "Together these used 1.7 vCPU-hours."]}}